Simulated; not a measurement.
{"material": "amorphous Hf₅₄Si₂₄Al₁₁Mg₁₁ oxide", "nominal_atomic_percent": {"Al": 3.88, "Hf": 19.05, "Mg": 3.88, "O": 64.73, "Si": 8.47}, "how_its_cells_were_made": "The learned potential PET-MAD-S 1.6 cooled 6 melts of about 100 atoms (starting temperature 3900 to 4500 K) at 86 to 99 K/ps, with its pressure corrected to DFT's, to 45% of their starting temperature, and then to 300 K in a few ps. VASP, in r²SCAN+rVV10 without spin, then relaxed each glass's atoms and volume at 0 K. Springs kept the hot anions from pairing. So fast a quench leaves more disorder than a real glass has, and the composition may really crystallise or unmix.", "cell": "Number 2 of 6. One cell's values scatter about the glass's.", "atoms_in_the_cell": {"Al": 4, "Hf": 19, "Mg": 4, "O": 66, "Si": 9}, "structure": {"method": "A learned potential's quench, last relaxed in r²SCAN+rVV10 by our DFT code.", "cubic_cell_side_angstrom": 10.703, "positions_angstrom": {"Al": [[7.32, 1.74, 7.25], [8.34, 1.32, 4.35], [2.95, 9.54, 8.93], [0.09, 10.66, 10.46]], "Hf": [[6.44, 9.53, 8.97], [5.29, 4.45, 8.78], [3.72, 8.54, 3.44], [8.98, 4.47, 4.27], [9.07, 4.43, 9.3], [10.08, 2.06, 2.13], [1.74, 8.54, 5.92], [6.03, 4.0, 5.54], [1.16, 3.5, 6.75], [0.64, 5.11, 1.77], [7.2, 6.58, 7.42], [2.26, 7.92, 0.49], [2.85, 3.06, 3.41], [6.8, 6.73, 0.52], [8.86, 9.4, 6.63], [1.5, 5.35, 9.37], [7.08, 3.54, 1.82], [7.32, 8.18, 3.85], [4.11, 1.42, 7.84]], "Mg": [[4.21, 7.11, 8.24], [3.93, 5.41, 1.56], [9.63, 7.71, 9.8], [6.35, 0.34, 1.97]], "O": [[5.77, 2.7, 7.44], [10.36, 5.94, 3.57], [9.76, 9.37, 0.59], [7.48, 10.7, 7.48], [5.45, 8.0, 4.15], [7.05, 0.58, 10.14], [3.65, 8.13, 9.86], [0.96, 0.96, 0.98], [2.5, 5.33, 3.02], [2.26, 5.68, 0.55], [5.83, 8.11, 7.66], [0.38, 1.72, 6.61], [4.92, 10.46, 3.43], [0.54, 7.22, 1.66], [0.2, 3.87, 8.48], [8.3, 10.36, 4.95], [1.41, 8.17, 3.88], [2.88, 2.92, 7.49], [3.49, 5.31, 8.93], [2.99, 9.96, 4.95], [7.43, 2.27, 5.59], [8.52, 6.15, 10.45], [5.81, 4.94, 1.04], [2.2, 4.22, 5.13], [3.13, 6.98, 5.13], [4.51, 4.7, 4.31], [4.52, 2.68, 9.74], [7.61, 9.62, 2.33], [7.37, 4.64, 8.29], [0.26, 9.89, 6.49], [8.32, 8.41, 8.4], [9.49, 1.35, 0.19], [5.7, 2.09, 1.39], [4.18, 2.06, 4.59], [0.83, 7.16, 9.67], [5.33, 5.38, 6.93], [4.84, 0.4, 6.28], [7.0, 4.02, 3.73], [2.79, 8.41, 7.52], [7.61, 5.27, 5.69], [10.69, 4.58, 0.02], [9.96, 0.19, 2.82], [1.61, 9.67, 10.15], [10.39, 0.15, 8.74], [3.55, 3.38, 1.52], [4.55, 10.46, 8.94], [1.35, 5.74, 7.27], [9.65, 2.54, 4.21], [9.42, 6.11, 7.96], [10.59, 7.51, 6.05], [3.86, 7.37, 1.85], [2.4, 1.16, 3.07], [8.49, 2.25, 8.5], [2.25, 0.3, 7.92], [9.54, 8.42, 3.21], [2.52, 9.52, 1.9], [0.94, 3.28, 2.58], [7.84, 3.22, 10.62], [7.92, 7.84, 5.8], [9.14, 4.03, 2.16], [3.56, 0.86, 0.67], [7.83, 1.65, 2.63], [10.23, 4.72, 5.89], [5.93, 6.26, 9.38], [6.58, 8.6, 10.7], [7.42, 6.78, 2.5]], "Si": [[8.17, 1.7, 10.01], [4.32, 2.28, 0.59], [9.23, 9.65, 2.12], [4.22, 0.41, 4.78], [2.34, 0.4, 1.65], [0.67, 0.43, 7.51], [10.54, 6.08, 6.77], [0.14, 7.47, 3.21], [3.09, 5.49, 4.55]]}}, "density": {"method": "The volume that VASP's r²SCAN+rVV10 gave after the learned potential's quench.", "known_error": "It was 4% from the measured density (root mean square) in 45 oxide glasses and dense films.", "g_per_cm3": 6.64}, "thermal_conductivity": {"method": "Calculated by the harmonic theory of Allen and Feldman, in r²SCAN+rVV10 without spin, by our plane-wave PAW DFT code. That relaxed the cell's atoms again at its volume, to 0.003 eV/Å, and found its force constants by perturbation theory, at 500 eV and Γ. They were interpolated to 4×4×4 wavevectors, with the long-ranged forces of the Born charges. A mode's diffusivity sums its couplings to the others by the heat flux, and we gave that sum's delta function a Gaussian's standard deviation of 1.3 meV, which is four spacings of the lower half of the modes. The modes have Bose–Einstein statistics, and the structure is frozen at every temperature. Anharmonicity, the long free paths of sound waves, any electrons' heat and a film's interfaces are left out.", "known_error": "It usually reads low, and it failed its check on films. For about 55 bulk oxide glasses at room temperature, it gave a median 0.8 of the measured value, and 0.65 to 1.1 for eight in ten. About a quarter of those were measured as diffusivities, which we multiplied by our own heat capacities. For 19 oxide and nitride films the median was 0.8 too, but that range was 0.5 to 1.6, and it predicted the changes between one laboratory's films no better than assuming none. In–Zn and In–Ga–Zn oxides read 0.45 to 0.75, and no oxide of Hf or Zr could be checked. Other temperatures are nearly unchecked, and the cold values can be much lower still, as Si₃N₄'s was at 100 K.", "cautions": ["Some of these results are doubtful; see the notes after them."], "at_300_k_w_per_m_k": 0.789, "along_x_y_and_z_at_300_k_w_per_m_k": [0.769, 0.805, 0.791], "by_temperature_w_per_m_k": {"100 K": 0.387, "150 K": 0.535, "200 K": 0.646, "250 K": 0.728, "300 K": 0.789, "400 K": 0.867, "500 K": 0.913, "600 K": 0.941}, "notes_on_the_results": {"cautions": ["In this cell, some interpolated modes away from Γ are imaginary, and are left out."]}}, "dielectric_response": {"method": "Perturbation theory in r²SCAN+rVV10 by our DFT code, on a shifted 2×2×2 mesh, with the ions' part from the harmonic modes at Γ. One soft mode can dominate that part in a cell.", "known_error": "These weren't themselves checked against measurements. In 356 oxide cells both constants were a median 2% above those of a method in VASP, whose static constant erred by about 25% against measured oxides. That one was 1.6 to 1.8 times too high for five of nine films with much La or Zr, and only 0.4 to 0.6 of the four highest measured constants, those of Nb₂O₅, SrTa₂O₆, LaLuO₃ and a bismuth borate.", "electronic_dielectric_constant": 3.57, "static_dielectric_constant": 13.5, "mean_born_charges_e": {"Al": 2.96, "Hf": 4.76, "Mg": 2.19, "O": -2.15, "Si": 3.42}}, "run_times": ["r²SCAN+rVV10 relaxation, perturbation theory with a field and Allen–Feldman sums in our DFT code (102 atoms): 603 s on 16 vCPUs (AMD EPYC)."]}